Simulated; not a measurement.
{"formula": "SrCa7Mn5Ti3O23", "space_group": "P1", "property": "Bader charges", "method": {"name": "r²SCAN+U (U = 1.7 eV on Mn and 1.4 eV on Ti), with Bader's analysis of the density", "program": "our DFT code", "known_error": "In our tests on over 100 crystals, our DFT code's and VASP's mean charges of an element differed by 0.01 e in the median, and by about 0.3 e at most, in perchlorates, where our DFT code's match a calculation with all the electrons."}, "notes": ["Sites are numbered by element in the order of the structure's list, and are given only where an element's atoms differ by 0.05 e or more.", "A Bader charge is not an oxidation state: in a salt it's usually smaller, and in an alloy it also counts how the atoms share the space.", "Our own script averages the atoms' charges, and gives any maximum of the density on a bond between two like atoms of a non-metal or metalloid to those atoms.", "Electrons between the atoms, as in an electride, count as an atom's unless the density has a maximum there.", "The remaining notes are on the crystal's structure and ground state.", "r²SCAN+U can choose the wrong magnetic order, or give one to a crystal that really has none."], "caution": "The crystal's structure or ground state is in some doubt; see the notes after the results.", "values": {"mean_charges_e": {"Sr": 1.61, "Ca": 1.6, "Mn": 1.92, "Ti": 2.34, "O": -1.28}, "charges_of_unlike_sites_e": {"Mn1": 1.99, "Mn2": 1.93, "Mn3": 1.96, "Mn4": 1.72, "Mn5": 1.99, "Ti1": 2.37, "Ti2": 2.27, "Ti3": 2.38, "O1": -1.28, "O2": -1.27, "O3": -1.29, "O4": -1.25, "O5": -1.32, "O6": -1.28, "O7": -1.28, "O8": -1.28, "O9": -1.33, "O10": -1.33, "O11": -1.3, "O12": -1.34, "O13": -1.26, "O14": -1.22, "O15": -1.3, "O16": -1.27, "O17": -1.29, "O18": -1.26, "O19": -1.24, "O20": -1.27, "O21": -1.27, "O22": -1.24, "O23": -1.27}, "mean_basin_volumes_Å3": {"Sr": 14.8, "Ca": 11.4, "Mn": 7.4, "Ti": 7.0, "O": 12.4}}, "structure": {"cell": {"a": 7.61, "b": 7.592, "c": 7.578, "alpha": 90.14, "beta": 89.72, "gamma": 90.17}, "sites": [["Sr", "1a", 0.0103, -0.0006, 0.0131], ["Ca", "1a", 0.5282, 0.0126, 0.0045], ["Ca", "1a", 0.5058, 0.4909, -0.0199], ["Ca", "1a", 0.5414, 0.0038, 0.5224], ["Ca", "1a", 0.4943, 0.4759, 0.4955], ["Ca", "1a", 1.0199, -0.0012, 0.5233], ["Ca", "1a", 0.9893, 0.4854, 0.4798], ["Ca", "1a", 0.9781, 0.485, -0.0206], ["Mn", "1a", 0.2635, 0.2435, 0.2539], ["Mn", "1a", 0.7544, 0.2456, 0.2533], ["Mn", "1a", 0.7611, 0.245, 0.7484], ["Mn", "1a", 0.7607, 0.74, 0.2489], ["Mn", "1a", 0.7605, 0.7413, 0.7471], ["Ti", "1a", 0.2588, 0.246, 0.7533], ["Ti", "1a", 0.243, 0.7341, 0.244], ["Ti", "1a", 0.2667, 0.7428, 0.7504], ["O", "1a", 0.0082, 0.2203, 0.7775], ["O", "1a", 0.0107, 0.2801, 0.2198], ["O", "1a", 0.0137, 0.7678, 0.7751], ["O", "1a", 0.0184, 0.6971, 0.2059], ["O", "1a", 0.2428, 0.4945, 0.8003], ["O", "1a", 0.2934, 0.2082, 0.0067], ["O", "1a", 0.228, 0.2855, 0.5006], ["O", "1a", 0.3188, 0.4942, 0.2241], ["O", "1a", 0.2483, 0.7024, 0.496], ["O", "1a", 0.2856, 0.994, 0.7119], ["O", "1a", 0.2332, 0.9914, 0.289], ["O", "1a", 0.3228, 0.7809, 0.0088], ["O", "1a", 0.519, 0.7105, 0.7105], ["O", "1a", 0.5073, 0.2106, 0.2955], ["O", "1a", 0.5156, 0.2685, 0.7203], ["O", "1a", 0.7279, 0.2771, 1.0013], ["O", "1a", 0.7543, 0.9887, 0.217], ["O", "1a", 0.7306, 0.9929, 0.7773], ["O", "1a", 0.7963, 0.2089, 0.5005], ["O", "1a", 0.7231, 0.4955, 0.294], ["O", "1a", 0.7906, 0.7832, 0.4966], ["O", "1a", 0.7969, 0.4932, 0.7188], ["O", "1a", 0.725, 0.7056, 0.9992]], "relaxed_in": "r²SCAN+U (U = 1.7 eV on Mn and 1.4 eV on Ti)", "starting_structure": "a calculated one from the Materials Project"}, "ground_state": {"method": "r²SCAN+U", "program": "our DFT code", "energy_above_hull_meV_per_atom": 40, "magnetic_order": "ferromagnetic"}, "notes_on_the_results": {"notes": ["The remaining notes are on the crystal's structure and ground state.", "The crystal's relaxation moved far from the starting structure.", "The ground state's Fermi level lies about 0.8 eV above a gap of about 0.4 eV, with 1 electron between them for every 39 atoms.", "The crystal comes out as a metal with its U, which suits insulators: a U favours moments, and an order of charges or orbitals that would open a gap can be missed."]}, "run_times": {"this_property": ["Our DFT code, r²SCAN+U single point with Bader charges (39 atoms, 200 k-points, spin-polarised): 12 min on 16 vCPUs (Intel Xeon)."]}}